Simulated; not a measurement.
{"formula": "Tl3AgMn2Cl8", "space_group": "P-3m1", "property": "magnetic ground state among collinear orders", "method": {"name": "r²SCAN+U+rVV10 (U = 1.7 eV on Mn)", "program": "dft", "known_error": "On oxides and halides with a U in our tests, it told rightly whether a magnet has a net moment or is an antiferromagnet in 158 of 184, missed measured ordered moments by 0.3 μB on average, and gave an order to 10 of 11 that really have none. Its competing phases and elements may have used any of our builds. Put on one zero, their energies agreed within 0.13 meV per atom in nine of ten, but about one magnetic run in fifty ended in another state."}, "notes": ["The moments are spins alone, and a site's is that within a sphere whose radius is about 0.4 of its atom's shortest bond.", "A label such as Cl1 counts that element's sites, in the structure's order.", "The values with spin–orbit coupling rest on a further run, with no atom moved and the spins started along c. All the others leave it out.", "In our tests on five chlorides and bromides, the gap in r²SCAN with a U was up to 1.5 eV too narrow.", "With spin–orbit coupling a gap in r²SCAN+U+rVV10 is usually too narrow, so it needn't be nearer the real one than the gap without."], "caution": "Some of these results are doubtful; see the notes after them.", "values": {"magnetic_order": "antiferromagnetic", "kind_of_order_is_decided_in_this_method": true, "net_moment_μB_per_formula_unit": 0.0, "site_moments_μB": {"Mn": [4.26, -4.26], "Cl1": [0.03, -0.03], "Cl2": [0.03, -0.03]}, "with_spin_orbit": {"sizes_of_spin_moments_μB": {"Mn": 4.26}}, "without_it_on_the_same_k_points": {"sizes_of_spin_moments_μB": {"Mn": 4.26}}, "list_of_orders": [{"order": "the ground state's order (spins opposed in 2/3 of the Mn–Mn pairs at 5.29 Å and 2/3 at 7.03 Å)", "energy_meV_per_magnetic_atom": -2.2}, {"order": "spins opposed in 1/3 of the Mn–Mn pairs at 5.29 Å and 2/3 at 7.03 Å", "energy_meV_per_magnetic_atom": -2.1}, {"order": "spins opposed in 2/3 of the Mn–Mn pairs at 5.29 Å and 1/3 at 7.03 Å", "energy_meV_per_magnetic_atom": -1.7}, {"order": "spins opposed in 1/3 of the Mn–Mn pairs at 5.29 Å and 1/3 at 7.03 Å", "energy_meV_per_magnetic_atom": -1.6}, {"order": "spins opposed in all of the Mn–Mn pairs at 5.29 Å and all at 7.03 Å", "energy_meV_per_magnetic_atom": -1.5}, {"order": "parallel spins", "energy_meV_per_magnetic_atom": 0}]}, "structure": {"cell": {"a": 7.098, "c": 9.047}, "sites": [["Tl", "1a", 0, 0, 0], ["Tl", "2d", "1/3", "2/3", 0.396], ["Ag", "1b", 0, 0, 0.5], ["Mn", "2d", "1/3", "2/3", 0.8154], ["Cl", "2d", "1/3", "2/3", 0.0701], ["Cl", "6i", 0.1624, 0.8376, 0.6973]], "relaxed_in": "r²SCAN+U+rVV10 (U = 1.7 eV on Mn)", "starting_structure": "a calculated one from the Alexandria database"}, "ground_state": {"method": "r²SCAN+U+rVV10", "program": "dft", "energy_above_hull_meV_per_atom": 90}, "notes_on_the_results": {"notes": ["By their coarse meshes of k-points, the list's energies can be several meV off.", "Spins are opposed in 2/3 of the Mn–Mn pairs at 5.29 Å and in 2/3 at 7.03 Å. The spins form alternating (102) layers, 3.6 Å apart.", "This is the lowest state found from eight collinear starts. The list's distances and energies, per Mn, are from rougher runs with fewer k-points, on the structure relaxed from parallel spins. With the full k-points, and relaxed only where that promised a gain, this state lies 2.2 meV per Mn below parallel spins. Relaxing this order promised next to no gain, so its structure is the one to which the parallel start relaxed. The list leaves out further states, from −1.0 up.", "The ground state's band edges weren't searched for again with spin–orbit coupling, so its gap with that may be too wide."]}}